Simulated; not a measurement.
{"formula": "Cs2SO4", "space_group": "Pnma", "property": "point defect", "of": {"defect": "N on O's site", "site": ["O", "4c", 0.2026, 0.25, 0.4536]}, "method": {"name": "r²SCAN supercell at one k-point, searched from several starting structures in PBEsol, corrected for its size, and set against HSE06's band edges", "program": "VASP 6.6.1, with our DFT code for the band edges and the permittivity, and pydefect 0.10.1 for the correction", "known_error": "Twenty-four acceptors' levels were 0.26 eV from measured ones on average, and mostly too deep; formation energies were 0.5 eV off for Schottky and Frenkel pairs, nearly all in halides, and a like calculation of neutral oxygen vacancies was 0.8 eV off."}, "notes": ["Each charge's spin was chosen at a k-point that splits degenerate levels, and in PBEsol unless another came close there, so a higher one may be the true one. Only the nearest neighbours are listed, so longer bonds may be left out. HSE06 often makes so wide a gap too narrow, by a few tenths of an eV or, in the widest, by over 2 eV, so levels may lie further from one edge or both than is given, and one just inside the true gap may be missed. The edges' error also passes into the formation energies of charged states, and of those with a shallow or localised carrier.", "The remaining notes are on the crystal's structure and ground state.", "The gap in r²SCAN is typically 20 to 30% too narrow, by our tests."], "caution": "Some of these results are doubtful; see the notes after them.", "values": {"host_band_gap_eV": 7.02, "stable_charges": [1, 0, -1], "transition_levels": [{"charges": "+1/0", "above_valence_band_eV": 1.3, "below_conduction_band_eV": 5.72}, {"charges": "0/-1", "above_valence_band_eV": 3.25, "below_conduction_band_eV": 3.77}], "formation_energy_with_fermi_level_at_valence_band_top_eV": {"+1": 1.92, "0": 3.22, "-1": 6.47}, "formation_energy_with_fermi_level_in_mid_gap_eV": 2.96, "growth_for_these_energies": {"favours_the_defect": "most", "chemical_potentials_from_elements_at_0_K_eV": {"N": -1.03, "O": -2.66}, "in_equilibrium_with": ["N₂ gas at 1000 K and 1 bar", "solid Cs₂S from the Materials Project"]}, "unpaired_electrons": {"+1": 2, "0": 1, "-1": 0}, "capture_of_a_carrier": {"charge_before": 0, "captures": "electron", "zero_phonon_line_eV": 3.77, "relaxation_energy_eV": 1.29, "mean_phonon_energy_meV": 83, "huang_rhys_factor": null, "classical_barrier_to_nonradiative_capture_eV": 1.19, "emission_peak_if_radiative_eV": 2.47, "emission_width_at_300_K_eV": 0.8}}, "structure": {"cell": {"a": 8.279, "b": 6.259, "c": 10.962}, "sites": [["Cs", "4c", 0.0121, 0.25, 0.1982], ["Cs", "4c", 0.3264, 0.25, 0.9086], ["S", "4c", 0.2587, 0.25, 0.5828], ["O", "4c", 0.2026, 0.25, 0.4536], ["O", "4c", 0.4376, 0.25, 0.5881], ["O", "8d", 0.1949, 0.056, 0.6448]], "relaxed_in": "r²SCAN", "starting_structure": "a measured one from the Crystallography Open Database"}, "ground_state": {"method": "r²SCAN", "program": "our DFT code", "energy_above_hull_meV_per_atom": 0, "magnetic_order": "none"}, "notes_on_the_results": {"notes": ["Charges from +1 to −1 were calculated, in a supercell of 56 atoms whose images lie 10.4 Å apart. There, at one mean-value k-point, away from Γ, VASP relaxed 13 defect structures with PBEsol, and then, with r²SCAN, the best at each charge that the defect held. A relaxation stops, often at its first step in the second functional, once it is predicted to gain under 4 meV more in the first or 8 meV in the second, and that gain is counted. One that runs out of steps may have up to 50 meV left. The size correction (after Kumagai and Oba) uses a static permittivity of 6.4 to 7.0 by axis. Of three sites it is on the one that is lowest at a charge of −1, by 0.01 and 0.04 eV in PBEsol. Its other charges were started only there, and on another site its levels may differ.", "Aligned by the mean electrostatic potential, HSE06's valence-band top lies 0.84 eV below r²SCAN's, and its conduction-band bottom 0.15 eV above r²SCAN's, whose gap is 6.03 eV with the supercell's settings. Unless it is said below, a deep level stays put while those edges move, so its depth changes by that edge's shift.", "At a charge of −1, it has 1 S at 1.49 Å, where O had 1 S at 1.49 Å. At a charge of 0, with one unpaired electron and 72% of the atoms' spin on one N, it has 1 S at 1.56 Å, where O had 1 S at 1.49 Å. At a charge of +1, with two unpaired electrons and 72% of the atoms' spin on one N, it has 1 S at 1.63 Å, where O had 1 S at 1.49 Å.", "At a charge of 0 the defect can capture an electron from the conduction-band bottom, which frees 3.77 eV. The atoms then move, by 4.4 amu^½ Å in mass-weighted distance, and give 1.29 eV to phonons, so the emission peaks at 2.47 eV. Of that relaxation, 0.46 eV is the correction for the cell's size, mostly for the ions' polarisation beyond it. The motion and its forces are only those within the cell. By the forces that set off that motion, the phonons' mean energy is 83 meV, and so the Huang–Rhys factor is 16. That makes the band 0.77 eV wide at half its height in the cold, and 0.80 eV at 300 K. The two states' parabolas cross 1.2 eV up, which is the classical barrier to capture without light. Any error in HSE06's gap passes into these energies. Stiff modes rule the phonons' mean energy, and far softer ones the atoms' motion, so that Huang–Rhys factor can't be trusted. The electron is taken from its band's edge, though by this method it first traps itself in this crystal, by 0.71 eV, which would lower the zero-phonon line by as much. In our tests in GaN, this method's emission peaks were 0.15 to 0.9 eV too low.", "N₂ and O₂ are taken as no richer than at 1000 K and 1 bar, and all else is at 0 K. With the Fermi level less than 0.55 eV below the conduction-band bottom its energy is below zero, so it would form until it had pushed the Fermi level back.", "The remaining notes are on the crystal's structure and ground state.", "Learned potentials relaxed some other structures of this formula and put them higher, and DFT didn't calculate them, so one may still be lower."]}, "run_times": {"this_property": ["Our DFT code, r²SCAN single point (28 atoms, 24 k-points): 21 s on 4 vCPUs (Intel Xeon).", "Our DFT code, HSE06 single point with band energies (28 atoms, 12 k-points, bands at 1 k-point): 99 s on 16 vCPUs (Intel Xeon).", "Our DFT code, r²SCAN single point with band energies (28 atoms, 54 k-points, bands at 4 k-points): 9 s on 16 vCPUs (AMD EPYC).", "Our DFT code, r²SCAN DFPT Γ-point phonons, permittivity and Born charges with their ground state (28 atoms, 24 k-points, further k-points of its own for the field's response): 76 s on 16 vCPUs (AMD EPYC).", "pydefect, finite-size charge corrections, 14 runs: 2 to 3 s each on 4 vCPUs (AMD EPYC), summing to 41 s.", "Its runs, timed or not, include those on the perfect crystal, and any on an element, but not those behind its hull of competing phases."]}}